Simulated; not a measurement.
{"formula": "Hg3Te2Br2", "space_group": "I2_13", "property": "dielectric response", "method": {"name": "r²SCAN perturbation theory for the field, and r²SCAN+rVV10 finite displacements for the vibrations, at 0 K", "program": "dft", "known_error": "In our tests against measurements, in r²SCAN, electronic permittivities of main-group and closed-shell compounds were typically 4% too high (65 crystals), and static ones under 20 were 4% off (85, mostly measured at room temperature)."}, "notes": ["The indices and the reflectance, at normal incidence, hold well below the gap and above the vibrations, and the polarisability is by Clausius and Mossotti's relation.", "Tensors have x along a and y in the plane of a and b, and a Born tensor is that of the atom at its site's listed position, with a row for each direction of the field.", "The listed frequencies are harmonic, at Γ and transverse, with each degenerate set given once. Stability away from Γ wasn't calculated.", "The static permittivity is for a cell that keeps its shape, so it leaves out any part from a piezoelectric strain.", "The values leave out spin–orbit coupling.", "The remaining notes are on the crystal's structure and ground state.", "The gap in r²SCAN+rVV10 is typically 20 to 30% too narrow, by our tests."], "caution": "Some of these results are doubtful; see the notes after them.", "structure": {"cell": {"a": 9.574}, "sites": [["Hg", "12b", 0.3084, 0, 0.25], ["Te", "8a", 0.2794, 0.2794, 0.2794], ["Br", "8a", 0.0199, 0.0199, 0.0199]], "relaxed_in": "r²SCAN+rVV10", "starting_structure": "a measured one from the Crystallography Open Database"}, "values": {"static_permittivity": 18.4, "electronic_permittivity": 6.8, "ionic_permittivity": 11.6, "refractive_index": 2.61, "principal_refractive_indices": [2.608, 2.608, 2.608], "birefringence": 0.0, "reflectance_below_the_gap": 0.199, "electronic_polarisability_Å3_per_formula_unit": 34.5, "static_permittivity_tensor": [[18.4, 0, 0], [0, 18.4, 0], [0, 0, 18.4]], "electronic_permittivity_tensor": [[6.8, 0, 0], [0, 6.8, 0], [0, 0, 6.8]], "born_charges_e": [{"site": "Hg", "mean": 2.03, "tensor": [[1.7, 0, 0], [0, 2.31, -0.1], [0, -0.63, 2.08]]}, {"site": "Te", "mean": -1.02, "tensor": [[-1.02, 0.18, 0.33], [0.33, -1.02, 0.18], [0.18, 0.33, -1.02]]}, {"site": "Br", "mean": -2.03, "tensor": [[-2.03, 0.16, 0.44], [0.44, -2.03, 0.16], [0.16, 0.44, -2.03]]}], "infrared_active_frequencies_cm-1": [14, 27, 42, 62, 66, 74, 83, 131, 171, 181], "permittivity_that_each_adds": [1.4, 1.1, 3.86, 0.26, 1.16, 1.93, 1.67, 0.0, 0.16, 0.07], "other_optical_frequencies_cm-1": [34, 42, 54, 71, 129, 135], "highest_polar_longitudinal_frequency_cm-1": 183}, "ground_state": {"method": "r²SCAN+rVV10", "program": "dft", "energy_above_hull_meV_per_atom": 0, "magnetic_order": "none"}, "notes_on_the_results": {"notes": ["Of the 11.6 that the ions add to the mean permittivity, 3.86 comes from the vibration at 42 cm⁻¹ (kinetic energy 71% Hg and 25% Te), 1.93 from that at 74 cm⁻¹ (62% Br and 30% Hg) and 1.67 from that at 83 cm⁻¹ (91% Br). The lowest vibration that adds 0.1 or more is at 14 cm⁻¹ (96% Hg), and adds 1.40. The polar vibrations' mean frequency, weighted by what each adds and taken over inverse squares, is 31 cm⁻¹.", "The lowest optical vibration's kinetic energy is 96% Hg, and the highest one's 53% Hg and 47% Te.", "The lowest frequency is too near zero to tell whether the crystal would distort, since for such a vibration a real one under 20 cm⁻¹ can't be told from an imaginary one."]}, "run_times": {"this_property": ["r²SCAN+rVV10 finite-difference Γ-point phonons with their ground state (14 atoms, 32 k-points): 5 s on one H100 GPU.", "r²SCAN DFPT permittivity and Born charges with their ground state (14 atoms, 32 k-points, further k-points of its own for the field's response): 1.9 min on 4 vCPUs (Intel Xeon Platinum 8488C).", "Together these used 7.5 vCPU-minutes and 5 s of an H100."]}}